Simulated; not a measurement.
{"formula": "In4AsP3", "space_group": "Amm2", "property": "point defect", "of": {"defect": "S on P's site", "site": ["P", "4d", 0, 0.2493, 0.6208]}, "method": {"name": "HSE06 supercell at one k-point, with the atoms held where r²SCAN+rVV10 left them after a search in PBEsol, and corrected for its size", "program": "VASP 6.6.1, with our DFT code for the band gap and the permittivities, and pydefect 0.10.1 for the correction", "known_error": "Twenty donors' levels were 0.13 eV from measured ones on average, but the eight deeper than 0.1 eV were 0.3 off and the worst 1.2."}, "notes": ["Charges from +3 to −1 were calculated, in a supercell of 48 atoms whose images lie 11.1 Å apart. There, at one mean-value k-point, away from Γ, VASP relaxed 18 defect structures with PBEsol, and then, with r²SCAN+rVV10, the best at each charge that the defect held. A relaxation stops, often at its first step in the second functional, once it is predicted to gain under 4 meV more in the first or 8 meV in the second, and that gain is counted. One that runs out of steps may have up to 50 meV left. The size correction (after Kumagai and Oba) uses a static permittivity of 13.1 to 13.2 by axis. Of two sites it is on the one that is lowest at a charge of +1, by 0.04 eV in PBEsol. Its other charges were started only there, and on another site its levels may differ.", "Only the nearest neighbours are listed, so longer bonds may be left out.", "A shallow level's depth isn't the hybrid's own, since the model takes its mass and permittivity from the study in r²SCAN."], "caution": "The crystal's structure or ground state is in some doubt; see the notes after the results.", "values": {"host_band_gap_eV": 1.1, "stable_charges": [1, 0], "transition_levels": [{"charges": "+1/0", "above_valence_band_eV": 1.1, "below_conduction_band_eV": 0.0, "kind": "shallow donor"}]}, "structure": {"cell": {"a": 4.195, "b": 8.392, "c": 11.87}, "sites": [["In", "2a", 0, 0, 0], ["In", "2a", 0, 0, 0.4955], ["In", "4e", 0.5, 0.2456, 0.2438], ["As", "2b", 0.5, 0, 0.8704], ["P", "2b", 0.5, 0, 0.371], ["P", "4d", 0, 0.2493, 0.6208]], "relaxed_in": "r²SCAN+rVV10", "starting_structure": "a calculated one from the Materials Project"}, "ground_state": {"method": "r²SCAN+rVV10", "program": "our DFT code", "energy_above_hull_meV_per_atom": 4, "magnetic_order": "none"}, "notes_on_the_results": {"notes": ["VASP then ran HSE06 on two of the defect's structures and on the perfect cell, with the atoms held. Those are the states that were stable in r²SCAN or might become so, and the hybrid hasn't tested any other charge. The valence-band top is the perfect cell's highest level, moved by r²SCAN's step from its k-point to the true top, and the gap of 1.1 eV is HSE06's by our DFT code.", "As the Fermi level rises through the gap, the defect's charge goes from +1 to 0. (+1/0) is shallow: no deeper state of its electron was found, and a hydrogen-like model with a calculated band mass of 0.083 free-electron masses binds it by under 0.01 eV. No negative state was found to be stable in the gap.", "Counting from the valence-band top, the study from r²SCAN+rVV10's energies, in the same gap, has (+1/0) shallow, under 0.01 eV from the conduction-band bottom by a hydrogen-like model.", "At a charge of +1, it has 4 In at 2.62 to 2.65 Å, where P had 4 In at 2.56 Å.", "The remaining notes are on the crystal's structure and ground state.", "At its size, the gap in r²SCAN+rVV10 is typically 20 to 40% too narrow, by our tests, and can be under half the real one."]}, "run_times": {"this_property": ["Our DFT code, r²SCAN single point, 2 runs (8 atoms): 9 s (54 k-points) and 14 s (225 k-points) on 4 vCPUs (AMD EPYC).", "Our DFT code, r²SCAN single point with band energies (8 atoms, 120 k-points, bands at 124 k-points): 11 s on 16 vCPUs (AMD EPYC).", "Our DFT code, r²SCAN single point with band energies, 2 runs (8 atoms, bands at 4 k-points): 7 s (96 k-points) and 10 s (120 k-points) on 4 vCPUs (AMD EPYC).", "Our DFT code, HSE06 single point with band energies (8 atoms, 105 k-points, bands at 1 k-point): 61 s on 16 vCPUs (AMD EPYC).", "Our DFT code, r²SCAN DFPT Γ-point phonons, permittivity and Born charges with their ground state (8 atoms, 225 k-points, further k-points of its own for the field's response): 78 s on 16 vCPUs (AMD EPYC).", "pydefect, finite-size charge corrections, 19 runs: 2 to 3 s each on 4 vCPUs (AMD EPYC), summing to 51 s.", "Its runs, timed or not, include those on the perfect crystal, and the semilocal search for the defect's structures."]}}